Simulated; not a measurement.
{"formula": "FrCeS2", "space_group": "R-3m", "property": "magnetic ordering temperature, exchange couplings and magnons", "method": {"name": "r²SCAN+rVV10 fit to collinear orders' energies, with a classical Monte Carlo", "program": "The DFT code and UppASD 6.0.2", "known_error": "Our tests had too few crystals with such spins to give its error."}, "notes": ["These values belong to the calculated collinear order, which may well not be the real one, and another order would have others.", "The couplings are from the energies of collinear orders, with the relaxed crystal held. 14 runs were made, in cells of up to 16 atoms. The k-meshes have 36 to 100 points.", "The Curie–Weiss temperature is much rougher than an ordering temperature, and can have the wrong sign where couplings compete.", "With the same couplings, quantum spins S would have mean-field and Curie–Weiss temperatures (S + 1)/S times as large as these classical ones.", "The remaining notes are on the crystal's structure and ground state.", "Nearly all the compounds of Fr from which the hull is built are copies of like elements' compounds, so a missing competing phase is likelier than usual.", "r²SCAN leaves the 4f electron of trivalent Ce at the Fermi level, which can make an insulator a metal. A partly filled 4f shell has several states in r²SCAN, and a calculation can end in one that is up to 0.1 eV per atom above the lowest.", "Beside the open 4f shell of trivalent Ce, Eu or Yb, the gap in r²SCAN+rVV10 usually opens at the 4f levels, and was 4 to 8 times too narrow in our tests on five oxides.", "r²SCAN+rVV10 can choose the wrong magnetic order, or give one to a crystal that really has none."], "caution": "Some of these results are doubtful; see the notes after them.", "structure": {"cell": {"a": 4.27, "c": 24.544}, "sites": [["Fr", "3a", 0, 0, 0], ["Ce", "3b", 0, 0, 0.5], ["S", "6c", 0, 0, 0.2277]], "relaxed_in": "r²SCAN+rVV10", "starting_structure": "a guess, made by putting other elements into another crystal's structure, with its cell estimated from like compounds, by learned potentials and a fit to DFT's volumes"}, "values": {"curie_temperature_K": null}, "ground_state": {"method": "r²SCAN+rVV10", "program": "dft", "energy_above_hull_meV_per_atom": 0, "magnetic_order": "ferromagnetic", "kind_of_order_is_decided_in_this_method": false}, "notes_on_the_results": {"notes": ["Because of the f moments of Ce, none of the figures below is given as a value.", "They are fitted to E = −Σ J e·e over pairs of unit vectors, so a positive J favours parallel spins. There are 4 couplings, out to 8.5 Å, which take in those of longer bonds. Of the couplings, 1 is too small to tell from none, and taken as none. The fit misses the energies by 0.01 meV per spin, where those energies span 0.14 meV per spin. The spins are Ce 1.0 μB, by the orders' net moments. Spin–orbit coupling is left out, and the functional describes the f moments of Ce badly, so what follows may be far from the truth.", "The chief couplings in meV, each with the first atom's number of such neighbours: Ce–Ce −0.03 (6 at 4.27 Å), +0.04 (6 at 7.40 Å), −0.01 (6 at 8.54 Å).", "All of one atom's couplings add up to: Ce +0.05 meV.", "Cooled in UppASD, the model ends in a spiral or canted state, 0.15 meV per spin below this order. That gain is 86.4% of the cooled state's energy. In that state the Ce–Ce pairs at 4.27 Å that are parallel in this order have a mean cosine of −0.50, and the Ce–Ce pairs at 8.54 Å that are parallel in this order have a mean cosine of −0.50.", "In a classical Monte Carlo (UppASD) the cooled state orders at 0.82 K, against 1.4 K in mean field. That state isn't the collinear order that was calculated. In one direction its order has next to no stiffness, since its layers or chains are hardly coupled or since couplings cancel, and a lone layer or chain of such spins never quite orders. So the Monte Carlo's figure is only an estimate: the temperature at which the order spreads across the finite sample that was simulated, or across one of its layers. Whether and where the real crystal orders would depend on its anisotropy and on quantum fluctuations, which are left out. The Curie–Weiss temperature is +0.19 K for these classical spins.", "The remaining notes are on the crystal's structure and ground state.", "The magnetic order is undecided, since the lowest states are too close to rank with confidence.", "The gap depends on the order: in r²SCAN+rVV10 and on the same k-points, another state, with opposed spins and no net moment, has a gap that is 0.07 eV wider."]}, "run_times": {"this_property": ["r²SCAN+rVV10 single point, 6 runs (8 atoms, spin-polarised): from 83 s (100 k-points) to 2.3 min (80 k-points) on 4 vCPUs (Intel Xeon), summing to 12 min.", "r²SCAN+rVV10 single point, 8 runs (16 atoms, spin-polarised): from 35 s to 2.0 min (both of those: 48 k-points) on 16 vCPUs, summing to 9.8 min.", "UppASD, classical Heisenberg Monte Carlo temperature scan with the model's ground state (1 spin and 9 couplings per cell, supercells of some thousands of spins): 49 s on 16 vCPUs (AMD EPYC).", "Together these used 3.6 vCPU-hours."]}}